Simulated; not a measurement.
{"formula": "SrRu2Zn2B", "space_group": "P4/mmm", "property": "plasma frequency and Fermi velocity", "method": {"name": "r²SCAN", "program": "The DFT code and BoltzTraP2 26.3.1", "known_error": "In our tests on 28 metals, its plasma frequencies missed the measured ones by 13% in the median and were mostly too high, most of all in the magnets Fe and FeSn, at 1.7 and 2.6 times the measured."}, "notes": ["BoltzTraP2 interpolated the bands from 189 irreducible k-points. The sums over the Fermi surface are at 300 K, without spin–orbit coupling. The plasma frequency is Drude's, unscreened. All electrons are taken to have one mean free path λ, which isn't calculated. Correlations that make electrons heavier are left out.", "These are the figures of the magnetic order that is given, and can change much with that order."], "caution": "The crystal's structure or ground state is in some doubt; see the notes after the results.", "values": {"plasma_frequency_eV": 3.09, "rms_fermi_velocity_1e5_m_per_s": 3.05, "resistivity_times_mean_free_path_1e-16_ohm_m2": 17.7, "lowest_plasma_frequency_eV": 2.99, "highest_plasma_frequency_eV": 3.28, "resistivity_times_mean_free_path_along_best_axis_1e-16_ohm_m2": 17.2, "resistivity_times_mean_free_path_along_worst_axis_1e-16_ohm_m2": 18.6, "spin_polarisation_of_current_percent": -11}, "structure": {"cell": {"a": 4.207, "c": 5.659}, "sites": [["Sr", "1a", 0, 0, 0], ["Ru", "2e", 0, 0.5, 0.5], ["Zn", "2h", 0.5, 0.5, 0.2423], ["B", "1b", 0, 0, 0.5]], "relaxed_in": "r²SCAN", "starting_structure": "a calculated one, made by putting other elements into a structure from the Materials Project or the Crystallography Open Database and relaxing it with the learned potential PET-OMat"}, "ground_state": {"method": "r²SCAN", "program": "dft", "energy_above_hull_meV_per_atom": 30, "magnetic_order": "ferromagnetic", "kind_of_order_is_decided_in_this_method": false}, "notes_on_the_results": {"notes": ["The plasma frequency is 2.99 eV in the ab plane and 3.28 along c, with a root mean square of 3.09.", "The resistivity times λ is 17.2 × 10⁻¹⁶ Ω m² in the ab plane and 18.6 along c, with a harmonic mean of 17.7.", "The mean plasma frequency is 2.06 eV for the majority spin and 2.31 eV for the minority spin, which add in squares. In these sums the two spins have 0.22 and 0.43 states per eV and atom, with root-mean-square velocities of 3.48 and 2.81 × 10⁵ m/s. With one relaxation time, the current's spin polarisation is 11%, in favour of the minority spin.", "The remaining notes are on the crystal's structure and ground state.", "The magnetic order is undecided, since the lowest states are too close to rank with confidence. DFT often gives a metal weak moments that the real one lacks, so this one's may not be real."]}, "run_times": {"this_property": ["r²SCAN single point with band energies (6 atoms, 864 k-points, bands at 84 k-points, spin-polarised): 22 s on 4 vCPUs (AMD EPYC).", "r²SCAN single point with band energies, 2 runs (6 atoms, 864 k-points, spin-polarised): 9 s (bands at 189 k-points) and 10 s (bands at 320 k-points) on 16 vCPUs (AMD EPYC).", "BoltzTraP2, band interpolation and Boltzmann transport, 2 runs (6 atoms): 6 s (10 bands, 84 irreducible k-points) and 6 s (11 bands, 189 irreducible k-points) on 4 vCPUs (Intel Xeon).", "Together these used 7.3 vCPU-minutes."]}}